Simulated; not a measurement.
{"formula": "Na4CuPu3S8", "space_group": "R-3m", "property": "orbital make-up of the electronic states", "method": {"name": "r²SCAN, with Löwdin's projections of the states", "program": "our DFT code", "known_error": "In our tests on 61 crystals, our DFT code and VASP agreed within 0.05 eV on a centre and 1 point on a share nine times in ten, but another choice of orbitals often changes a share by 10 to 60% of itself, and typically moves a centre by 0.1 eV, or by 0.3 for an early metal's d and 0.7 for a metal's p."}, "notes": ["Our DFT code projects the states on free atoms' orbitals, made orthogonal by Löwdin's method, and our own script averages over energy, so counts and shares are approximate.", "A shell's centre is the mean energy of the middle 80% of its filled states, over all its element's atoms, and its marks are the means around their 10% and 90% points. Its count includes its share of the bonds, so a formally empty shell has one too.", "Energies are from the Fermi level, and states are counted down to −12 eV, or −17 for Pu 6d and S 3p. A shell may have gaps between its marks, so its centre is a mean and needn't be a level. Weight in a distant band can pull a mark far out, and the centre too.", "In reality the 5f states of Pu are much changed by spin–orbit coupling and by correlation, which are left out, so their figures are only a rough guide.", "Densities of states are of both spins, and are converged to about 5%, except beside narrow peaks and in dips. Those at the Fermi level are averaged over about 0.1 eV, so beside a steep edge they take in its tail.", "The rest of the states lies in shells that aren't named, such as most elements' outer s, or in no orbital, as between the atoms. Most metals' empty p shells aren't projected on, so their neighbours' counts and shares take in part of that weight.", "The d shell of Pu is wide enough to take in part of the neighbours' states, so its weight in the filled states and at the Fermi level can be too high.", "The remaining notes are on the crystal's structure and ground state.", "A partly filled 5f shell has several states in r²SCAN, and a calculation can end in one that is up to 0.1 eV per atom above the lowest, with another gap and another ranking of the magnetic orders.", "r²SCAN puts the filled 5f levels of plutonium too high and the empty ones too low, which can close a gap, and then makes its magnetic order unreliable.", "r²SCAN can give a metal moments that are too large, or that the real one lacks, and can choose the wrong order."], "caution": "The crystal's structure or ground state is in some doubt; see the notes after the results.", "values": {"filled_shells": {"Cu 3d": {"electrons_per_atom": 9.7, "centre_eV": -1.64, "lower_mark_eV": -2.9, "upper_mark_eV": -0.5}, "Pu 6d": {"electrons_per_atom": 2.2, "centre_eV": null, "lower_mark_eV": null, "upper_mark_eV": -2.1}, "Pu 5f": {"electrons_per_atom": 5.1, "centre_eV": -1.42, "lower_mark_eV": -2.7, "upper_mark_eV": -0.4}, "S 3p": {"electrons_per_atom": 4.7, "centre_eV": -2.74, "lower_mark_eV": -4.0, "upper_mark_eV": -1.3}}, "states_at_the_fermi_level_per_eV_per_atom": 0.71, "mean_states_per_eV_per_atom_in_ranges_from_the_fermi_level": {"−1.5 to 0 eV": 0.86, "−0.3 to 0 eV": 0.59, "0 to 0.3 eV": 0.42, "0 to 1.5 eV": 0.33}, "shares_at_the_fermi_level_percent": {"Pu 5f": 64, "S 3p": 16, "Cu 3d": 16, "Pu 6d": 2, "the rest": 2}, "states_at_the_fermi_level_per_eV_per_atom_of_its_element": {"Cu 3d": 1.83, "Pu 6d": 0.075, "Pu 5f": 2.43, "S 3p": 0.23}}, "structure": {"cell": {"a": 7.902, "c": 19.728}, "sites": [["Na", "3a", 0, 0, 0], ["Na", "9e", 0.5, 0, 0], ["Cu", "3b", 0, 0, 0.5], ["Pu", "9d", 0.5, 0, 0.5], ["S", "6c", 0, 0, 0.2456], ["S", "18h", 0.1629, 0.8371, 0.5736]], "relaxed_in": "r²SCAN", "starting_structure": "a calculated one from the Alexandria database"}, "ground_state": {"method": "r²SCAN", "program": "our DFT code", "energy_above_hull_meV_per_atom": 72, "magnetic_order": "ferromagnetic", "kind_of_order_is_decided_in_this_method": false}, "notes_on_the_results": {"notes": ["Part of Pu 6d lies far down, among the s bands, which pull its lower mark down to −12.5 eV, and can pull its centre too, which comes out at −5.05 eV, so neither is given as a value.", "Within 1.5 eV of the Fermi level the density of states, per eV and atom and averaged over about 0.1 eV, is highest (2.48) at −1.40 eV. It stays above half of that from −1.58 to −1.23 eV, which reaches beyond those 1.5 eV. Unaveraged, it is under 0.002, as in a gap or a very light band, from about +1.18 to +1.48 eV.", "The remaining notes are on the crystal's structure and ground state.", "The ground state's moments on plutonium are the spins alone, without the orbital moments that spin–orbit coupling brings. The real moments on plutonium, and their order, may be quite different, or they may vanish.", "The magnetic order is undecided, since the lowest states are too close to rank with confidence."]}, "run_times": {"this_property": ["Our DFT code, r²SCAN single point with density of states (16 atoms, 6×6×6 k-mesh, 10×10×10 k-mesh for the density of states, spin-polarised): 2.9 min on 16 vCPUs (Intel Xeon)."]}}